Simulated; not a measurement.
{"formula": "YBi3V4O16", "space_group": "C222", "property": "Seebeck coefficient against doping and temperature", "of": {"carriers": "holes"}, "method": {"name": "Boltzmann equation at a constant relaxation time, on r²SCAN's bands with spin–orbit coupling", "program": "The DFT code and BoltzTraP2 26.3.1", "known_error": "In our only tests with gaps over 1 eV in r²SCAN, on three oxides and TiCoSb, whose gaps reach 2.2 eV, it fell short of all 14 measured coefficients, typically by a third. Our checks add no k-points between the lines that a note describes, so a value can occasionally be off by several times what they show, above all where many bands cross near an edge, as in a supercell."}, "notes": ["Each mass is that of one parabolic band with as many holes and the same conductivity or Seebeck coefficient.", "While one sign of carrier conducts, the coefficient depends on how the relaxation time changes with energy, and not on its length. The second set of values has scattering in proportion to the density of states, which in doped crystals missed measurements by more, nearly always falling short, and sometimes had the wrong sign.", "The highest power factor is sought among the dopings of 10¹⁷ to 10²¹ per cm³ that give the coefficient the carriers' own sign, and leave the Fermi level within 0.5 eV of the gap.", "Doping only moves the Fermi level in the static crystal's bands, which is crude at 10²¹ per cm³. Phonon drag and polarons are left out, and whether the crystal can be so doped or so heated isn't calculated.", "The remaining notes are on the crystal's structure and ground state.", "With spin–orbit coupling a gap in r²SCAN is usually too narrow, so it needn't be nearer the real one than the gap without."], "caution": "Some of these results are doubtful; see the notes after them.", "values": {"net_doping_per_cm3": [1e+18, 1e+19, 1e+20, 1e+21], "seebeck_coefficient_microvolt_per_K": {"300 K": [642, 444, 250, 75], "600 K": [711, 512, 315, 122], "900 K": [744, 545, 347, 149]}, "seebeck_coefficient_with_scattering_by_density_of_states_microvolt_per_K": {"300 K": [593, 395, 208, 88], "600 K": [695, 497, 302, 121], "900 K": [731, 533, 335, 138]}, "seebeck_coefficient_by_axis_microvolt_per_K": {"a": {"300 K": [648, 450, 256, 79], "600 K": [715, 517, 319, 124], "900 K": [746, 547, 349, 150]}, "b": {"300 K": [639, 442, 248, 70], "600 K": [703, 505, 307, 110], "900 K": [734, 535, 336, 137]}, "c": {"300 K": [595, 396, 198, -7], "600 K": [665, 466, 270, 111], "900 K": [730, 532, 336, 169]}}, "conductivity_over_relaxation_time_1e18_per_ohm_m_s": {"300 K": [0.017, 0.17, 1.6, 13], "600 K": [0.014, 0.14, 1.3, 12], "900 K": [0.012, 0.12, 1.2, 11]}, "conductivity_over_relaxation_time_by_axis_1e18_per_ohm_m_s": {"a": {"300 K": [0.039, 0.39, 3.8, 32], "600 K": [0.033, 0.33, 3.3, 30], "900 K": [0.029, 0.29, 2.9, 27]}, "b": {"300 K": [0.0069, 0.069, 0.67, 5.2], "600 K": [0.0054, 0.054, 0.53, 4.5], "900 K": [0.0046, 0.045, 0.45, 3.9]}, "c": {"300 K": [0.0043, 0.042, 0.38, 1.4], "600 K": [0.0023, 0.023, 0.21, 1.3], "900 K": [0.0017, 0.017, 0.17, 1.4]}}, "fermi_level_below_the_valence_band_top_eV": {"300 K": [-0.13, -0.07, -0.01, 0.09], "600 K": [-0.32, -0.2, -0.07, 0.08], "900 K": [-0.52, -0.34, -0.16, 0.06]}, "conductivity_mass_in_electron_masses": {"300 K": [1.7, 1.7, 1.7, 2.2], "600 K": [2.1, 2.1, 2.1, 2.4], "900 K": [2.4, 2.4, 2.4, 2.6]}, "seebeck_mass_in_electron_masses": {"300 K": [3.2, 3.2, 3.2, 2.6], "600 K": [2.7, 2.7, 2.7, 2.3], "900 K": [2.3, 2.3, 2.3, 2.0]}, "highest_power_factor_over_relaxation_time_1e10_W_per_m_K2_s": {"300 K": 12, "600 K": 20, "900 K": 25}, "doping_at_that_power_factor_per_cm3": {"300 K": 3e+20, "600 K": 5e+20, "900 K": 7e+20}, "seebeck_coefficient_at_that_power_factor_microvolt_per_K": {"300 K": 168, "600 K": 178, "900 K": 185}, "gap_of_these_bands_eV": 2.84}, "structure": {"cell": {"a": 6.401, "b": 10.256, "c": 10.285}, "sites": [["Y", "2a", 0, 0, 0], ["Bi", "2c", 0.5, 0, 0.5], ["Bi", "4k", 0.25, 0.25, 0.2472], ["V", "2b", 0, 0.5, 0], ["V", "2d", 0, 0, 0.5], ["V", "4k", 0.25, 0.25, 0.7556], ["O", "8l", 0.0811, 0.1574, 0.8463], ["O", "8l", 0.0814, 0.3408, 0.6635], ["O", "8l", 0.17, 0.0911, 0.4093], ["O", "8l", 0.174, 0.4106, 0.0893]], "relaxed_in": "r²SCAN", "starting_structure": "a guess, made by putting other elements into another crystal's structure, and relaxing or resizing it with learned potentials"}, "ground_state": {"method": "r²SCAN", "program": "dft", "energy_above_hull_meV_per_atom": 3, "magnetic_order": "none"}, "notes_on_the_results": {"notes": ["The bands have a gap of 2.84 eV, against a gap of 3.04 eV without spin–orbit coupling.", "Within 0.3 eV of their top, the valence bands have maxima at a point near k = (0.61, 0, 0.5) (2 valleys) and at a point near k = (0.54, 0.01, 0) (2 valleys, 0.16 eV lower). Here k is in the reciprocal axes of the conventional cell. Valleys with a barrier of under 15 meV between them count as one. Where two bands cross, the interpolation can make the crossing look like a valley.", "The sums count the calculated bands' states within 1.2 eV of the band edges, with BoltzTraP2's limit on the Fermi function's argument (fd._FD_XMAX) set to 60. For the second set, our script finds the mean squared velocity at each energy in bins of 0.005 meV, on up to eight randomly shifted k-meshes.", "BoltzTraP2 interpolated the bands from 196 k-points that symmetry leaves distinct, and misses further points near the edges by about 1 meV. The crystal's lattice planes lie up to 10.3 Å apart, so each k-point near a band edge was put on a line of 12 across the zone, at right angles to those planes. As a check, the sums were repeated with lines of half as many, and with a Fourier series that is smoother from one line to the next, each time with other random shifts. That changes the given tables of Seebeck coefficients and conductivities by 2% or less, with a coefficient's size taken as at least 86 μV/K and at most 500.", "The values without an axis are for grains of all orientations side by side. It can conduct under 5% as well along c as it does at best, so the coefficient there is of little use.", "The remaining notes are on the crystal's structure and ground state.", "Without spin–orbit coupling, a wide gap in r²SCAN of an oxide of Bi is typically within about 10% of the measured edge of absorption."]}, "run_times": {"this_property": ["r²SCAN+SOC single point with band energies, 2 runs (24 atoms, 32 k-points): 48 s (bands at 26 k-points) and 2.9 min (bands at 79 k-points) on 16 vCPUs (Intel Xeon).", "r²SCAN+SOC single point with band energies (24 atoms, 32 k-points, bands at 121 k-points): 2.9 min on 16 vCPUs (Intel Xeon).", "BoltzTraP2, band interpolation and Boltzmann transport, 3 runs (24 atoms, 40 bands): from 43 s (102 irreducible k-points) to 49 s (196 irreducible k-points) on 4 vCPUs (AMD EPYC), summing to 2.3 min.", "BoltzTraP2, band interpolation and search for valleys (24 atoms, 40 bands, 81 irreducible k-points): 2 s on 4 vCPUs (AMD EPYC).", "Together these used 1.9 vCPU-hours."]}}